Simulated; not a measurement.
{"formula": "Ti2VSb", "space_group": "Ama2", "property": "orbital make-up of the electronic states", "method": {"name": "r²SCAN, with Löwdin's projections of the states", "program": "our DFT code", "known_error": "In our tests on 61 crystals, our DFT code and VASP agreed within 0.05 eV on a centre and 1 point on a share nine times in ten, but another choice of orbitals often changes a share by 10 to 60% of itself, and typically moves a centre by 0.1 eV, or by 0.3 for an early metal's d and 0.7 for a metal's p."}, "notes": ["Our DFT code projects the states on free atoms' orbitals, made orthogonal by Löwdin's method, and our own script averages over energy, so counts and shares are approximate.", "A shell's centre is the mean energy of the middle 80% of its filled states, over all its element's atoms, and its marks are the means around their 10% and 90% points. Its count includes its share of the bonds, so a formally empty shell has one too.", "Energies are from the Fermi level, and states are counted down to −17 eV. A shell may have gaps between its marks, so its centre is a mean and needn't be a level. Weight in a distant band can pull a mark far out, and the centre too.", "Densities of states are of both spins, and are converged to about 5%, except beside narrow peaks and in dips. Those at the Fermi level are averaged over about 0.1 eV, so beside a steep edge they take in its tail.", "The rest of the states lies in shells that aren't named, such as most elements' outer s, or in no orbital, as between the atoms. Most metals' empty p shells aren't projected on, so their neighbours' counts and shares take in part of that weight.", "These states are calculated without spin–orbit coupling, which would split Sb 5p.", "The remaining notes are on the crystal's structure and ground state.", "r²SCAN can give a metal moments that are too large, or that the real one lacks, and can choose the wrong order."], "caution": "The crystal's structure or ground state is in some doubt; see the notes after the results.", "values": {"filled_shells": {"Ti 3d": {"electrons_per_atom": 3.1, "centre_eV": -1.39, "lower_mark_eV": -4.2, "upper_mark_eV": -0.2}, "V 3d": {"electrons_per_atom": 4.0, "centre_eV": -1.41, "lower_mark_eV": -3.6, "upper_mark_eV": -0.4}, "Sb 5s": {"electrons_per_atom": 1.5, "centre_eV": -10.73, "lower_mark_eV": -11.2, "upper_mark_eV": -9.0}, "Sb 5p": {"electrons_per_atom": 3.8, "centre_eV": -4.23, "lower_mark_eV": -5.6, "upper_mark_eV": -2.5}}, "states_at_the_fermi_level_per_eV_per_atom": 1.02, "mean_states_per_eV_per_atom_in_ranges_from_the_fermi_level": {"−1.5 to 0 eV": 1.13, "−0.3 to 0 eV": 1.01, "0 to 0.3 eV": 1.04, "0 to 1.5 eV": 0.83}, "shares_at_the_fermi_level_percent": {"Ti 3d": 61, "V 3d": 27, "Sb 5p": 3, "the rest": 9}, "states_at_the_fermi_level_per_eV_per_atom_of_its_element": {"Ti 3d": 1.25, "V 3d": 1.09, "Sb 5s": 0.013, "Sb 5p": 0.11}}, "structure": {"cell": {"a": 5.102, "b": 7.31, "c": 7.261}, "sites": [["Ti", "4a", 0, 0, 0], ["Ti", "4b", 0.25, 0.1213, 0.3739], ["V", "4b", 0.25, 0.376, 0.1245], ["Sb", "4b", 0.25, 0.2486, 0.7488]], "relaxed_in": "r²SCAN", "starting_structure": "a calculated one from the Open Quantum Materials Database"}, "ground_state": {"method": "r²SCAN", "program": "our DFT code", "energy_above_hull_meV_per_atom": 47, "magnetic_order": "antiferromagnetic"}, "notes_on_the_results": {"notes": ["Within 1.5 eV of the Fermi level the density of states, per eV and atom and averaged over about 0.1 eV, is highest (1.42) at −1.05 eV. It stays above half of that from −1.98 to +0.53 eV, which reaches beyond those 1.5 eV. Within 1.5 eV of the Fermi level it is lowest (0.56) at +0.65 eV.", "The remaining notes are on the crystal's structure and ground state.", "In its magnetic order, a distortion shifts atoms by up to 0.04 Å, which is averaged out in the structure that is given."]}, "run_times": {"this_property": ["Our DFT code, r²SCAN single point with density of states (32 atoms, 5×5×5 k-mesh, 9×9×9 k-mesh for the density of states, spin-polarised): 12 min on 16 vCPUs (AMD EPYC)."]}}